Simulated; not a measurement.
{"formula": "Li2UCl6", "space_group": "P-31c", "property": "Bader charges", "method": {"name": "r²SCAN+rVV10, with Bader's analysis of the density", "program": "our DFT code", "known_error": "In our tests on over 100 crystals, our DFT code's and VASP's mean charges of an element differed by 0.01 e in the median, and by about 0.3 e at most, in perchlorates, where our DFT code's match a calculation with all the electrons."}, "notes": ["A Bader charge is not an oxidation state: in a salt it's usually smaller, and in an alloy it also counts how the atoms share the space.", "Our own script averages the atoms' charges, and gives any maximum of the density on a bond between two like atoms of a non-metal or metalloid to those atoms.", "The values leave out spin–orbit coupling.", "The remaining notes are on the crystal's structure and ground state.", "A partly filled 5f shell has several states in r²SCAN, and a calculation can end in one that is up to 0.1 eV per atom above the lowest, with another gap and another ranking of the magnetic orders. In our tests against measurement, r²SCAN bound uranium's fluorides and chlorides too strongly, by 0.06 to 0.24 eV per atom, and most at its highest valences.", "The ground state's moments on uranium are the spins alone, without the orbital moments that spin–orbit coupling brings. The real moments on uranium, and their order, may be quite different, or they may vanish.", "r²SCAN puts the filled 5f levels of uranium too high and the empty ones too low, so the real gap may be much wider than r²SCAN's, as it was by 1.5 to 2 eV in our tests of three dioxides.", "The ground state's two gaps alone don't show whether spin–orbit coupling has inverted the bands.", "With spin–orbit coupling a gap in r²SCAN+rVV10 is usually too narrow, unless the bands are inverted, so it needn't be nearer the real one than the gap without.", "r²SCAN+rVV10 can choose the wrong magnetic order, or give one to a crystal that really has none."], "caution": "The crystal's structure or ground state is in some doubt; see the notes after the results.", "values": {"mean_charges_e": {"Li": 0.91, "U": 2.39, "Cl": -0.7}, "mean_basin_volumes_Å3": {"Li": 3.7, "U": 18.8, "Cl": 31.5}}, "structure": {"cell": {"a": 6.506, "c": 11.765}, "sites": [["Li", "2a", 0, 0, 0.25], ["Li", "2c", "1/3", "2/3", 0.25], ["U", "2d", "2/3", "1/3", 0.25], ["Cl", "12i", 0.0062, 0.3334, 0.129]], "relaxed_in": "r²SCAN+rVV10", "starting_structure": "a guess, made by putting other elements into another crystal's structure, and relaxing or resizing it with learned potentials"}, "ground_state": {"method": "r²SCAN+rVV10", "program": "our DFT code", "energy_above_hull_meV_per_atom": 27, "magnetic_order": "ferromagnetic", "kind_of_order_is_decided_in_this_method": false}, "notes_on_the_results": {"notes": ["The remaining notes are on the crystal's structure and ground state.", "Another structure of this formula, one from the Materials Project in space group P-31m, lies 8 meV per atom below the crystal.", "The magnetic order is undecided, since the lowest states are too close to rank with confidence."]}, "run_times": {"this_property": ["Our DFT code, r²SCAN+rVV10 single point with Bader charges (18 atoms, 144 k-points, spin-polarised): 58 s on 16 vCPUs (Intel Xeon)."]}}